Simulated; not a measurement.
{"material": "Pd(001) on La₂SiO₅(100) (X1 oxyorthosilicate structure)", "family": "metal films on oxides and halides", "design": {"metal": "Pd(001)", "substrate": "La2SiO5(100)"}, "interface": "Pd(001) on La₂SiO₅(100) (X1 oxyorthosilicate structure)", "metal_structure": "fcc", "model": "A clean film on a clean face, at 0 K. It is strained to a common cell with at least six of its atoms to a layer, and never to a smaller one or a multiple of that, even where the two lattices match, so it usually meets the face at many different sites. The work of adhesion is the work to part them, or twice the metal's surface energy if that is less. The contact angle follows from it by the Young–Dupré equation.", "method": "r²SCAN+rVV10 with PAW at 450 eV, in the DFT code. The learned potential PET-MAD searched for the face's reconstruction and the film's placing, and DFT relaxed the lowest that it found, with the ceramic's lower half held and the film's outer layers rigid. There is no dipole correction. Each material's crystal and surface energy, and an insulator's band edges, were calculated once beforehand, and aren't among this design's timed runs.", "check_against_measurements": {"summary": "The work of adhesion was compared with published wetting, mostly read at second hand (Harding 1970, Ogino 1973, Li 1992, Gladkikh 2015, and others). Nearly all is of liquid drops, whose works were divided by 0.78, the median ratio of the liquids' measured tensions to the calculated surface energies. On 46 pairs, changes were 0.73 J/m² off, against 0.84 for predicting none, but changes of substrate alone were no better than predicting none, and Fe, Co and Ni on silica came out about 1 J/m² too low. So the least change is supported only for a change of metal. A single contact angle, fitted to all pairs, does better, at 0.60. Pairs that reacted in the laboratory were left out, though some are allowed here, such as Ti on MgO. The angle was not scored, and the height and the barrier are unchecked. Three pairs that were found later, on Y₂O₃ and BaTiO₃, were missed by 0.4 to 0.6 J/m², and leave those figures nearly as they are. Only 16 of the listed crystals were compared, so the rest are unchecked, as are films of Sb, Bi and compounds.", "properties": {"work of adhesion": {"bar": "missed, with an error in a change of 0.73 J/m² where at most 0.45 was allowed, and 73% of signs right where 80% were needed", "least_change_taken_as_resolved": "0.8 J/m²"}}, "failed": {"a work of adhesion's change between two substrates": "an error in a change of 0.68 J/m², against a bar of 0.45 and 0.60 for predicting no change"}}, "known_limit": "The work to part is the strained film's, while the metal's surface energy is the unstrained one. The contact angle, the cap on the work of adhesion and any interface energy therefore mix the two, and may be biased where the strain changes the film's area by over 5%, as it does in this cell. The size of that bias wasn't calculated.", "work_of_adhesion_J_per_m2": 1.2, "work_to_part_J_per_m2": 1.2, "work_to_part_before_sides_relax_J_per_m2": 1.47, "work_to_part_by_PET_MAD_J_per_m2": 0.75, "given_back_as_sides_relax_J_per_m2": {"film": 0.08, "ceramic": 0.19}, "contact_angle_degrees": 115, "metal_surface_energy_J_per_m2": 2.1, "ceramic_surface_energy_mean_of_both_faces_J_per_m2": 1.08, "first_layer_above_highest_ceramic_atom_angstrom": 2.13, "first_layer_to_nearest_ceramic_atom": {"Pd–O": {"least_angstrom": 2.14, "mean_angstrom": 2.78, "film_atoms": 13, "film_atoms_near_the_least": 5, "near_means_within_angstrom": 0.35}, "Pd–La": {"least_angstrom": 2.67, "mean_angstrom": 3.23, "film_atoms": 13, "film_atoms_near_the_least": 3, "near_means_within_angstrom": 0.35}, "Pd–Si": {"least_angstrom": 3.09, "mean_angstrom": 3.7, "film_atoms": 13, "film_atoms_near_the_least": 5, "near_means_within_angstrom": 0.35}}, "in_the_top_angstrom_of_a_cell_of_the_bare_face": "6 O, 2 La and 2 Si", "area_angstrom2": 104.9, "film_principal_strains": [0.0637, 0.0022], "angle_as_laid_between_film_shortest_in_plane_bond_and_face_shortest_repeat_degrees": 12.0, "k_mesh": [3, 3, 1], "electron_barrier_with_HSE06_edges_eV": 3.47, "ceramic_HSE06_gap_on_its_mesh_eV": 6.28, "barrier_range_over_the_middle_atoms_eV": 0.73, "barrier_definition": "The bulk's HSE06 conduction edge, lined up on the electrostatic potential at the slab's middle atoms, less the slab's r²SCAN+rVV10 Fermi level. The range is the span of those atoms' line-ups. That span is between single sites of a thin, relaxed slab, and isn't the mean's error. In 173 test designs the innermost atoms alone moved the mean by at most about 0.25 eV.", "bulk_HSE06_and_r2SCAN_edges_seconds_on_16_CPUs": 377, "crystals": ["La₂SiO₅ is indexed in P21/c, with a = 9.288 Å, b = 7.463 Å, c = 7.031 Å, β = 108.5°, as DFT relaxed it. It started from the Materials Project's entry mp-5152, which PET-MAD relaxed first."], "structure_relaxed_by_PET_MAD": {"cell_angstrom": [[-7.463, 7.031, 0.0], [-7.463, -7.031, 0.0], [0.0, 0.0, 25.819]], "elements": ["O", "O", "O", "O", "La", "La", "La", "La", "O", "O", "O", "O", "Si", "Si", "Si", "Si", "O", "O", "O", "O", "O", "O", "O", "O", "O", "O", "O", "O", "La", "La", "La", "La", "La", "La", "La", "La", "O", "O", "O", "O", "O", "O", "O", "O", "O", "O", "O", "O", "Si", "Si", "Si", "Si", "O", "O", "O", "O", "La", "La", "La", "La", "O", "O", "O", "O", "Pd", "Pd", "Pd", "Pd", "Pd", "Pd", "Pd", "Pd", "Pd", "Pd", "Pd", "Pd", "Pd", "Pd", "Pd", "Pd", "Pd", "Pd", "Pd", "Pd", "Pd", "Pd", "Pd", "Pd", "Pd", "Pd", "Pd", "Pd", "Pd", "Pd", "Pd", "Pd", "Pd", "Pd", "Pd", "Pd", "Pd", "Pd", "Pd", "Pd", "Pd", "Pd", "Pd", "Pd", "Pd", "Pd", "Pd", "Pd", "Pd", "Pd", "Pd", "Pd"], "positions_angstrom": [[-9.522, -3.655, 5.5], [-9.522, 3.376, 5.5], [-9.131, -0.139, 5.501], [-1.668, -0.139, 5.501], [-4.406, 3.272, 5.561], [-4.406, -3.76, 5.561], [-14.246, -0.244, 5.561], [-6.784, -0.244, 5.561], [-11.643, -1.433, 5.518], [-4.18, -1.433, 5.518], [-7.01, 2.082, 5.517], [-7.01, -4.949, 5.517], [-8.054, -3.838, 6.141], [-8.054, 3.194, 6.141], [-10.6, -0.322, 6.142], [-3.137, -0.322, 6.142], [-4.153, 1.001, 6.192], [-11.616, 1.001, 6.192], [-7.038, 4.517, 6.192], [-7.038, -2.514, 6.192], [-8.333, -4.089, 7.774], [-8.333, 2.943, 7.774], [-10.321, -0.572, 7.774], [-2.858, -0.572, 7.774], [-14.023, -0.21, 7.823], [-6.56, -0.21, 7.823], [-4.633, 3.306, 7.822], [-4.633, -3.725, 7.822], [-4.654, 0.99, 8.697], [-12.117, 0.99, 8.697], [-6.54, 4.506, 8.697], [-6.54, -2.526, 8.697], [-0.965, 0.754, 8.974], [-8.396, 0.761, 9.033], [-10.246, -2.75, 9.021], [-10.252, 4.266, 8.991], [-2.837, 1.941, 9.774], [-10.284, 1.923, 9.813], [-8.37, -1.552, 9.789], [-8.373, 5.428, 9.782], [-12.146, -1.179, 9.989], [-4.7, -1.276, 9.9], [-6.491, 2.334, 10.024], [-6.463, -4.792, 9.943], [-7.973, -6.295, 11.397], [-7.875, 0.76, 11.477], [-10.779, -2.766, 11.442], [-3.27, -2.76, 11.441], [-11.765, -1.452, 11.586], [-4.349, -1.489, 11.526], [-6.882, 2.081, 11.63], [-6.946, -4.999, 11.522], [-8.003, -3.839, 11.952], [-7.965, 3.179, 12.21], [-10.716, -0.346, 12.206], [-3.344, -0.297, 12.025], [-8.211, -1.525, 12.191], [-8.362, 5.556, 12.161], [-2.929, 2.017, 12.173], [-10.38, 2.023, 12.187], [-5.724, 5.437, 12.361], [-5.742, -1.723, 12.294], [-5.496, 1.999, 12.468], [-13.073, 1.82, 12.417], [-15.485, 9.592, 14.572], [-11.333, 4.682, 14.736], [-10.818, 1.994, 14.841], [-14.824, 6.884, 14.704], [-14.185, 4.139, 14.633], [-13.593, 1.412, 14.458], [-13.158, -1.301, 14.46], [-17.679, 6.323, 14.526], [-17.116, 3.599, 14.679], [-16.51, 0.906, 14.74], [-8.541, 5.248, 14.843], [-20.044, 3.005, 14.462], [-11.924, 7.359, 14.666], [-6.736, 4.144, 16.506], [-10.254, 6.344, 16.578], [-9.641, 3.603, 16.602], [-13.665, 8.506, 16.5], [-13.116, 5.768, 16.534], [-12.559, 3.045, 16.552], [-11.977, 0.284, 16.501], [-16.522, 7.925, 16.53], [-16.004, 5.243, 16.496], [-15.353, 2.552, 16.5], [-14.71, -0.13, 16.488], [-18.89, 4.655, 16.429], [-18.295, 2.002, 16.509], [-15.395, 9.559, 18.373], [-11.376, 4.691, 18.373], [-10.802, 1.986, 18.373], [-14.821, 6.854, 18.373], [-14.247, 4.15, 18.373], [-13.672, 1.446, 18.373], [-13.098, -1.259, 18.373], [-17.691, 6.314, 18.373], [-17.117, 3.609, 18.373], [-16.543, 0.905, 18.373], [-8.506, 5.232, 18.373], [-19.987, 3.068, 18.373], [-11.95, 7.395, 18.373], [-6.784, 4.15, 20.319], [-10.228, 6.314, 20.319], [-9.654, 3.609, 20.319], [-13.673, 8.477, 20.319], [-13.098, 5.773, 20.319], [-12.524, 3.068, 20.319], [-11.95, 0.364, 20.319], [-16.543, 7.936, 20.319], [-15.969, 5.232, 20.319], [-15.395, 2.527, 20.319], [-14.821, -0.177, 20.319], [-18.839, 4.691, 20.319], [-18.265, 1.986, 20.319]]}, "structure_relaxed_by_DFT": {"cell_angstrom": [[-7.463, 7.031, 0.0], [-7.463, -7.031, 0.0], [0.0, 0.0, 25.819]], "elements": ["O", "O", "O", "O", "La", "La", "La", "La", "O", "O", "O", "O", "Si", "Si", "Si", "Si", "O", "O", "O", "O", "O", "O", "O", "O", "O", "O", "O", "O", "La", "La", "La", "La", "La", "La", "La", "La", "O", "O", "O", "O", "O", "O", "O", "O", "O", "O", "O", "O", "Si", "Si", "Si", "Si", "O", "O", "O", "O", "La", "La", "La", "La", "O", "O", "O", "O", "Pd", "Pd", "Pd", "Pd", "Pd", "Pd", "Pd", "Pd", "Pd", "Pd", "Pd", "Pd", "Pd", "Pd", "Pd", "Pd", "Pd", "Pd", "Pd", "Pd", "Pd", "Pd", "Pd", "Pd", "Pd", "Pd", "Pd", "Pd", "Pd", "Pd", "Pd", "Pd", "Pd", "Pd", "Pd", "Pd", "Pd", "Pd", "Pd", "Pd", "Pd", "Pd", "Pd", "Pd", "Pd", "Pd", "Pd", "Pd", "Pd", "Pd", "Pd", "Pd"], "positions_angstrom": [[-9.522, -3.655, 5.5], [-9.522, 3.376, 5.5], [-9.131, -0.139, 5.501], [-1.668, -0.139, 5.501], [-4.406, 3.272, 5.561], [-4.406, -3.76, 5.561], [-14.246, -0.244, 5.561], [-6.784, -0.244, 5.561], [-11.643, -1.433, 5.518], [-4.18, -1.433, 5.518], [-7.01, 2.082, 5.517], [-7.01, -4.949, 5.517], [-8.054, -3.838, 6.141], [-8.054, 3.194, 6.141], [-10.6, -0.322, 6.142], [-3.137, -0.322, 6.142], [-4.153, 1.001, 6.192], [-11.616, 1.001, 6.192], [-7.038, 4.517, 6.192], [-7.038, -2.514, 6.192], [-8.333, -4.089, 7.774], [-8.333, 2.943, 7.774], [-10.321, -0.572, 7.774], [-2.858, -0.572, 7.774], [-14.023, -0.21, 7.823], [-6.56, -0.21, 7.823], [-4.633, 3.306, 7.822], [-4.633, -3.725, 7.822], [-4.654, 0.99, 8.697], [-12.117, 0.99, 8.697], [-6.54, 4.506, 8.697], [-6.54, -2.526, 8.697], [-0.961, 0.747, 8.932], [-8.396, 0.756, 8.993], [-10.243, -2.76, 8.967], [-10.255, 4.266, 8.963], [-2.836, 1.934, 9.782], [-10.287, 1.938, 9.826], [-8.375, -1.549, 9.783], [-8.378, 5.436, 9.801], [-12.154, -1.2, 9.956], [-4.703, -1.262, 9.923], [-6.496, 2.334, 10.007], [-6.477, -4.804, 9.924], [-7.992, -6.291, 11.401], [-7.85, 0.741, 11.468], [-10.765, -2.768, 11.419], [-3.261, -2.739, 11.456], [-11.78, -1.474, 11.549], [-4.379, -1.503, 11.542], [-6.867, 2.067, 11.609], [-6.947, -5.006, 11.502], [-7.986, -3.835, 11.952], [-7.951, 3.156, 12.217], [-10.75, -0.349, 12.171], [-3.445, -0.29, 12.132], [-8.268, -1.524, 12.144], [-8.355, 5.542, 12.136], [-2.9, 2.024, 12.14], [-10.408, 2.016, 12.155], [-5.739, 5.398, 12.323], [-5.782, -1.801, 12.287], [-5.466, 2.003, 12.432], [-13.064, 1.813, 12.385], [-15.466, 9.589, 14.499], [-11.338, 4.677, 14.614], [-10.81, 1.994, 14.791], [-14.816, 6.89, 14.629], [-14.177, 4.168, 14.498], [-13.624, 1.424, 14.426], [-13.134, -1.272, 14.427], [-17.659, 6.324, 14.486], [-17.102, 3.615, 14.631], [-16.509, 0.921, 14.678], [-8.539, 5.261, 14.789], [-19.987, 3.049, 14.416], [-11.937, 7.355, 14.491], [-6.726, 4.144, 16.418], [-10.278, 6.346, 16.471], [-9.643, 3.613, 16.508], [-13.642, 8.508, 16.397], [-13.099, 5.781, 16.43], [-12.56, 3.071, 16.455], [-11.984, 0.299, 16.422], [-16.498, 7.94, 16.452], [-15.976, 5.252, 16.421], [-15.325, 2.566, 16.41], [-14.715, -0.125, 16.425], [-18.88, 4.672, 16.365], [-18.305, 1.997, 16.42], [-15.389, 9.568, 18.257], [-11.37, 4.7, 18.257], [-10.796, 1.995, 18.257], [-14.815, 6.863, 18.257], [-14.24, 4.159, 18.257], [-13.666, 1.455, 18.257], [-13.092, -1.25, 18.257], [-17.685, 6.322, 18.257], [-17.111, 3.618, 18.257], [-16.537, 0.914, 18.257], [-8.5, 5.241, 18.257], [-19.981, 3.077, 18.257], [-11.944, 7.404, 18.257], [-6.778, 4.159, 20.203], [-10.222, 6.322, 20.203], [-9.648, 3.618, 20.203], [-13.666, 8.486, 20.203], [-13.092, 5.782, 20.203], [-12.518, 3.077, 20.203], [-11.944, 0.373, 20.203], [-16.537, 7.945, 20.203], [-15.963, 5.241, 20.203], [-15.389, 2.536, 20.203], [-14.815, -0.168, 20.203], [-18.833, 4.7, 20.203], [-18.259, 1.995, 20.203]]}, "notes_on_the_results": {"warnings": ["The ceramic's top, from which the height is taken, is at its highest O, and 0.25 Å above the bare face's. Of the atoms in its outer 1 Å, 4 of 12 O have risen by 0.11 to 0.25 Å and 1 of 12 O has sunk by 0.18 Å. The rest have kept their heights within 0.1 Å."]}, "run_times": ["search of a film's placings with PET-MAD (116 atoms): 72 s on 16 vCPUs (Intel Xeon).", "r²SCAN+rVV10 relaxation of a slab, 5 runs (52 to 116 atoms): 44 to 605 s each on 16 vCPUs (AMD EPYC, Intel Xeon).", "r²SCAN+rVV10 levels of a slab (116 atoms): 146 s on 16 vCPUs (Intel Xeon)."]}